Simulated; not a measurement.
{"formula": "LaMnSbO6", "space_group": "P312", "property": "infrared spectrum", "method": {"name": "r²SCAN+U (U = 1.7 eV on Mn), from the harmonic vibrations at Γ and the Born charges, with those charges from Berry phases, and with the electronic permittivity in HSE06", "program": "dft", "known_error": "In our tests of r²SCAN on 200 measured infrared and Raman lines of 41 crystals, half of the frequencies were within 1.6% and nine in ten within 7%, soft ones worst, but no intensity was compared with a measurement; none of those tests was on a magnet."}, "notes": ["In our tests HSE06's electronic permittivity was 5% below the measured one in MnO, and 7 to 25% below PBEsol+U's in four oxides.", "By symmetry, the optical modes are 3A1, seen in Raman spectra alone; 5A2, seen in infrared spectra alone; and 8E, seen in both Raman and infrared spectra.", "Only a few kinds of bond are examined in naming a mode's motion, so it may also stretch others.", "The magnetic order has less symmetry than the atoms, and the modes are averaged over its domains, so any splitting that it causes is left out.", "The lines are at their harmonic, transverse frequencies. Stability away from Γ wasn't calculated. Intensities are areas, averaged over directions and for a mole of the formula as it's written. A relative one has the largest as 100, and is null where symmetry forbids the line. Brackets give the direction of the field that is absorbed. Only the main shares of the kinetic energy are given.", "The values leave out spin–orbit coupling.", "The remaining notes are on the crystal's structure and ground state.", "In our tests on oxides, the gap in r²SCAN with a U missed measured ones by 0.5 eV on average, and was about as often too wide as too narrow.", "r²SCAN+U can choose the wrong magnetic order, or give one to a crystal that really has none."], "structure": {"cell": {"a": 5.13, "c": 5.225}, "sites": [["La", "1a", 0, 0, 0], ["Mn", "1d", "1/3", "2/3", 0.5], ["Sb", "1f", "2/3", "1/3", 0.5], ["O", "6l", 0.0107, 0.379, 0.2926]], "relaxed_in": "r²SCAN+U (U = 1.7 eV on Mn)", "starting_structure": "a calculated one, made by putting other elements into a structure from the Materials Project or the Crystallography Open Database and relaxing it with the learned potential PET-OMat"}, "values": {"infrared_active_lines": 13, "strongest_line_cm-1": 466, "its_intensity_km_per_mol": 3144, "total_intensity_km_per_mol": 7823, "highest_polar_longitudinal_frequency_cm-1": 719, "lines": [{"frequency_cm-1": 120, "symmetry": "E (⊥ c)", "relative_intensity": 13, "raman_active": true, "kinetic_energy": "La 66%"}, {"frequency_cm-1": 135, "symmetry": "A2 (∥ c)", "relative_intensity": 8, "raman_active": false, "kinetic_energy": "La 49%, O 40%"}, {"frequency_cm-1": 189, "symmetry": "A2 (∥ c)", "relative_intensity": 0, "raman_active": false, "kinetic_energy": "Sb 55%, Mn 26%"}, {"frequency_cm-1": 230, "symmetry": "E (⊥ c)", "relative_intensity": 4, "raman_active": true, "kinetic_energy": "O 94%"}, {"frequency_cm-1": 284, "symmetry": "A2 (∥ c)", "relative_intensity": 7, "raman_active": false, "kinetic_energy": "O 73%, Mn 19%"}, {"frequency_cm-1": 311, "symmetry": "E (⊥ c)", "relative_intensity": 22, "raman_active": true, "kinetic_energy": "O 75%, Sb 25%"}, {"frequency_cm-1": 336, "symmetry": "A1", "relative_intensity": null, "raman_active": true, "kinetic_energy": "O 100%"}, {"frequency_cm-1": 377, "symmetry": "E (⊥ c)", "relative_intensity": 3, "raman_active": true, "kinetic_energy": "Mn 44%, O 35%, Sb 20%"}, {"frequency_cm-1": 466, "symmetry": "E (⊥ c)", "relative_intensity": 100, "raman_active": true, "kinetic_energy": "O 73%, Mn 26%", "motion": "stretches Mn–O"}, {"frequency_cm-1": 507, "symmetry": "E (⊥ c)", "relative_intensity": 16, "raman_active": true, "kinetic_energy": "O 97%", "motion": "stretches Mn–O"}, {"frequency_cm-1": 531, "symmetry": "E (⊥ c)", "relative_intensity": 23, "raman_active": true, "kinetic_energy": "O 94%", "motion": "stretches Sb–O"}, {"frequency_cm-1": 545, "symmetry": "A2 (∥ c)", "relative_intensity": 21, "raman_active": false, "kinetic_energy": "O 75%, Mn 24%", "motion": "stretches Mn–O"}, {"frequency_cm-1": 584, "symmetry": "A2 (∥ c)", "relative_intensity": 27, "raman_active": false, "kinetic_energy": "O 78%", "motion": "stretches Sb–O"}, {"frequency_cm-1": 626, "symmetry": "A1", "relative_intensity": null, "raman_active": true, "kinetic_energy": "O 100%", "motion": "stretches Mn–O"}, {"frequency_cm-1": 653, "symmetry": "E (⊥ c)", "relative_intensity": 4, "raman_active": true, "kinetic_energy": "O 95%", "motion": "stretches Sb–O"}, {"frequency_cm-1": 691, "symmetry": "A1", "relative_intensity": null, "raman_active": true, "kinetic_energy": "O 100%", "motion": "stretches Sb–O"}]}, "ground_state": {"method": "r²SCAN+U", "program": "dft", "energy_above_hull_meV_per_atom": 0, "magnetic_order": "antiferromagnetic"}, "notes_on_the_results": {"notes": ["The Born charges, as means over directions and each element's atoms, are 4.69 for La, 3.75 for Mn, 4.57 for Sb and −2.17 for O. A line's dipole needn't follow from the mean Born charges, since their principal values run from 2.78 to 4.24 for Mn, from 2.77 to 5.47 for Sb and from −3.22 to −1.04 for O."]}, "run_times": {"this_property": ["r²SCAN+U finite-difference Γ-point phonons with their ground state (18 atoms, 45 k-points, spin-polarised): 4.1 min on 16 vCPUs (AMD EPYC).", "r²SCAN+U single point with Berry-phase polarisation, 28 runs (18 atoms, 5×5×5 k-mesh, spin-polarised): 15 to 38 s each on 16 vCPUs, summing to 15 min.", "HSE06 single point (18 atoms, 12 k-points, spin-polarised): 25 s on 16 vCPUs (AMD EPYC).", "HSE06 DFPT permittivity and Born charges with their ground state (18 atoms, 12 k-points, further k-points of its own for the field's response, spin-polarised): 4.7 min on 16 vCPUs (AMD EPYC).", "Together these used 6.4 vCPU-hours."]}}